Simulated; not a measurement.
{"series": "CH2C(CH2)NCCH2*, on the clean faces of conductors", "what_changes": "the face", "about": "These values are gathered from the members' own records, and the series may have further members that aren't given here. A pair of members is compared in the methods that have both. The methods disagree on it if two put it in opposite orders, each by more than any stated margin, and it's otherwise too close to tell if one is within that margin. Signs are counted likewise. A percentage is null where the mean size is within the margin. Agreement between methods doesn't show that they're right.", "quantities": [{"quantity": "the energy of 5 CH4(g) + NH3(g) → CH2C(CH2)NCCH2* + 8.5 H2(g), in eV", "methods_and_checks": ["Plane-wave PAW DFT. rev-vdW-DF2 made the structures and vibrations, from starts that learned potentials proposed, and r²SCAN+rVV10, optB88-vdW and RPBE are single points on those structures. optB88-vdW is close kin to rev-vdW-DF2, so their agreement shows little, and RPBE has no dispersion, so it binds large fragments too weakly. A star marks what is adsorbed. Each fragment is alone in its cell on a clean face, where a film that grows is crowded and rough. Energies are electronic, with no zero-point energy unless they say so. Against 9 binding energies of H, O and small molecules on Ru, Rh and Ir, derived from measurements, the mean absolute error was 0.33 eV (29% of the mean size) in rev-vdW-DF2, 0.49 (43%) in r²SCAN+rVV10, 0.33 (29%) in optB88-vdW and 0.29 (25%) in RPBE. In rev-vdW-DF2, all of them were too strong. RPBE's error is mostly that of NH₃ and two alkanes, which it binds too weakly or not at all. In rev-vdW-DF2, 7 differences between them of over 0.2 eV (0.61 on average) were 25% off, and 100% had the right sign. So rev-vdW-DF2 missed our pass mark (0.2 eV and 25%, with differences under 50% off and 85% right in sign). Trends between faces are barely tested. No measured case had a halogen, a precursor or a large ligand, or was on Mo or a compound."], "members": [{"member": "CoSi₂(110)", "rev-vdW-DF2": 4.95, "r²SCAN+rVV10": 5.4, "optB88-vdW": 4.96, "RPBE": 7.12}, {"member": "θ-CuAl₂(001)", "note": "It moves an atom of the slab by 0.9 Å, so it doesn't simply lie on the face as that was cut.", "rev-vdW-DF2": 4.63, "r²SCAN+rVV10": 5.25, "optB88-vdW": 4.35, "RPBE": 6.34}], "agreement": {"margin": 0.05, "all methods but RPBE": {"on_each_member's_sign": {"agree": 2, "disagree": 0}, "on_each_pair's_order": {"agree": 1, "disagree": 0}}, "all methods": {"on_each_member's_sign": {"agree": 2, "disagree": 0}, "on_each_pair's_order": {"agree": 1, "disagree": 0}}, "r²SCAN+rVV10 against rev-vdW-DF2": {"on_each_member's_sign": {"agree": 2, "disagree": 0}, "on_each_pair's_order": {"agree": 1, "disagree": 0}, "mean_difference": 0.535, "mean_absolute_difference_as_percent_of_the_mean_size": 11.2, "mean_absolute_difference_in_changes_between_members_as_percent_of_their_mean_size": 53.1}, "optB88-vdW against rev-vdW-DF2": {"on_each_member's_sign": {"agree": 2, "disagree": 0}, "on_each_pair's_order": {"agree": 1, "disagree": 0}, "mean_difference": -0.135, "mean_absolute_difference_as_percent_of_the_mean_size": 3.0, "mean_absolute_difference_in_changes_between_members_as_percent_of_their_mean_size": 90.6}, "RPBE against rev-vdW-DF2": {"on_each_member's_sign": {"agree": 2, "disagree": 0}, "on_each_pair's_order": {"agree": 1, "disagree": 0}, "mean_difference": 1.94, "mean_absolute_difference_as_percent_of_the_mean_size": 40.5, "mean_absolute_difference_in_changes_between_members_as_percent_of_their_mean_size": 143.7}}}]}